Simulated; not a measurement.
{"title": "Ca dissolved in hexagonal MoC", "series": ["Ca in conducting carbides, on a metal's site", "Guests in hexagonal MoC, on the Mo site"], "method": "Plane-wave PAW DFT in our DFT code, in a neutral periodic cell of the ideal crystal, of fixed size, at 0 K, with no zero-point energy or spin–orbit coupling. The learned potential PET-OMat-S 1.0 proposed starting structures, and gives none of the values. r²SCAN relaxed them with quicker settings: a 2×2×2 k-mesh, a smearing of 0.2 eV, coarser grids, larger cores for a host's late metals, and plane waves that fade out around 390 eV. r²SCAN's energies are single points at those structures, on a 6×6×6 mesh (interpolated from a coarser one) with that cutoff at 450 eV and a search for lower electronic and magnetic states, and are extrapolated from a smearing of 0.1 eV to none. PBEsol, RPBE and optB86b-vdW gave single points on the coarse mesh, with spin only where r²SCAN has moments and with those structures stretched to each one's own lattice, and take r²SCAN's correction for the mesh.", "definitions": "A solution energy is that of putting one guest atom in the crystal, and is positive where that costs energy. The guest comes from face-centred cubic Ca. A removed host atom goes to a reservoir at either of two limits. Each is where the host meets that pure element (body-centred cubic Mo; diamond) or, if that comes first, where the other element's vacancies cost nothing. Each method has its own limits, which are named as in r²SCAN. These are outer bounds, which ignore antisites, the host's other compounds and any that the guest would form. A relaxation volume is by how much the defect would swell the crystal at a fixed shape (which the bulk modulus also assumes), from the cell's pressure. The strain energy is roughly what that swelling would take off the solution energy, and hasn't been taken off. A route's highest saddle includes the making of any vacancy, and so is its activation energy in equilibrium, along its easiest direction. Routes and sites that aren't listed aren't compared, and may be lower.", "known_errors": "These solution energies haven't been checked against measurements. In compounds, activation energies were on average 51% off the measured ones, and 9 of 10 were too high. That misses our mark for the values. In tests, a final mesh 1.6 times as dense moved 9 solution energies by 0.03 eV on average (0.9% of their size, and 0.06 eV at most). Cells of twice the size moved 15 solution energies by 0.05 eV on average (1.4% of their size, and 0.19 eV at most). VASP in our DFT code's place moved 9 solution energies by 0.01 eV on average (0.3% of their size, and 0.03 eV at most).", "doubts": ["Some of these results are doubtful; see the notes after them."], "host": {"name": "hexagonal MoC", "structure": "WC type", "space_group": "P-6m2 (187)", "r²SCAN lattice constants, Å": [2.912, 2.912, 2.817], "r²SCAN bulk modulus, GPa": 365, "supercell": "128 sites, at least 11.27 Å from their images", "formation energy, eV per atom": {"r²SCAN": -0.21, "PBEsol": -0.23, "RPBE": -0.18, "optB86b-vdW": -0.23}, "r²SCAN mean Bader charges, e": {"Mo": 1.34, "C": -1.34}, "r²SCAN chemical potentials, in eV from the pure elements'": {"Mo-rich": {"Mo": 0.0, "C": -0.43}, "C-rich": {"Mo": -0.43, "C": 0.0}}}, "sites": {"on the Mo site": {"solution energy, eV": {"against pure Mo": {"r²SCAN": 5.17, "PBEsol": 5.29, "RPBE": 5.2, "optB86b-vdW": 4.94}, "Mo-rich": {"r²SCAN": 5.17, "PBEsol": 5.29, "RPBE": 5.2, "optB86b-vdW": 4.94}, "C-rich": {"r²SCAN": 4.74, "PBEsol": 4.84, "RPBE": 4.83, "optB86b-vdW": 4.49}}, "agreement": "r²SCAN, PBEsol, RPBE and optB86b-vdW put its value against pure Mo from 4.94 to 5.29 eV, a spread of 7% of r²SCAN's value.", "in r²SCAN": {"guest's nearest atoms' distances, Å": {"C": [2.35, 2.35, 2.35, 2.35, 2.35, 2.35], "Mo": [2.83, 2.83, 2.95, 2.95, 2.95, 2.95, 2.95, 2.95]}, "guest's Bader charge, e": 1.22, "guest's Bader volume, Å³": 9.6, "guest's moment, μB": 0.11, "relaxation volume, Å³": 7.3, "those distances in the perfect crystal, Å": {"C": [2.19, 2.19, 2.19, 2.19, 2.19, 2.19], "Mo": [2.82, 2.82]}, "guest's distance from the site, Å": 0.0, "largest move of a host atom, Å": 0.16, "strain energy of the fixed cell, eV": 0.05, "atoms around the guest (x y z from it, Å)": "C -1.56 -0.90 -1.51; C -1.56 -0.90 1.51; C 1.56 -0.90 -1.51; C 1.56 -0.90 1.51; C 0.00 1.80 -1.51; C 0.00 1.80 1.51; Mo 0.00 0.00 -2.83; Mo 0.00 0.00 2.83; Mo -1.48 -2.55 0.00; Mo 1.48 -2.55 0.00; Mo -2.95 -0.01 0.00; Mo 2.95 -0.01 0.00; Mo -1.46 2.56 0.00; Mo 1.46 2.56 0.00"}}}, "compared": {"Mo-rich": {"each route's highest saddle over the guest on its lowest site, eV": {"by Mo vacancies": {"r²SCAN": 8.24, "PBEsol": 8.75, "RPBE": 7.82, "optB86b-vdW": 8.47}}}, "C-rich": {"each route's highest saddle over the guest on its lowest site, eV": {"by Mo vacancies": {"r²SCAN": 7.81, "PBEsol": 8.3, "RPBE": 7.46, "optB86b-vdW": 8.02}}}}, "notes_on_the_results": {"doubts": ["The route by Mo vacancies has doubts, which its own record lists."]}, "run_times": ["r²SCAN relaxation of the perfect supercell, in our DFT code (128 atoms): 54 s on 16 vCPUs (AMD EPYC).", "r²SCAN single points at the full cutoff, on the fine mesh with a search for lower electronic states, and on the coarse mesh, in our DFT code (128 atoms): 450 s on 16 vCPUs (AMD EPYC).", "single points in PBEsol, RPBE, optB86b-vdW, in our DFT code (128 atoms): 96 s on 8 vCPUs (AMD EPYC).", "relaxations of a reference crystal or molecule in each functional, in our DFT code, 8 runs (1 to 8 atoms): 5 to 19 s each on 8 vCPUs (AMD EPYC, Intel Xeon 6975P-C).", "a search for single sites' forms with the learned potential PET-OMat-S 1.0, which only proposes structures (128 atoms): 78 s on 4 vCPUs (AMD EPYC).", "r²SCAN relaxations of one site, in our DFT code (128 atoms): 109 s on 8 vCPUs (AMD EPYC 9755).", "r²SCAN single points at the full cutoff, on the fine mesh with a search for lower electronic states, and on the coarse mesh, in our DFT code (128 atoms): 90 s on one H100.", "single points in PBEsol, RPBE, optB86b-vdW, in our DFT code (128 atoms): 25 s on one H100."]}